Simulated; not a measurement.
{"formula": "PtGaTaO6", "space_group": "P4_2nm", "property": "surface energy and band edges", "of": {"face": "(1 1 0)", "termination": "3 O, with Pt2Ga2Ta2O6 at 1.27 Å beneath it as cut"}, "method": {"name": "r²SCAN on a slab, with HSE06 for the band edges that are marked so", "program": "dft", "known_error": "In our tests on ten faces, ionisation energies were on average 0.4 eV off in HSE06 and 0.8 in r²SCAN, and up to 1.1 and 1.7 too low (MgO), and seven faces' affinities 0.3 and 0.4 eV off on average, and up to 0.9 and 1.2; the surface energy is untested."}, "notes": ["The band edges given are the crystal's own.", "The surface stress is rough: in our test on one face of a metal, it went from 0.8 to 1.9 N/m with the mesh and the thickness.", "The cut breaks 3.3 Ga–O (1.97 Å), 3.3 Pt–O (2.00 Å) and 3.3 Ta–O (2.01 Å) bonds per nm², for the two new faces together.", "The slab is bare and stoichiometric. A learned potential (PET-OMat) chose its cut and starting positions, from which r²SCAN relaxed it, with its middle held. A reconstruction may have been missed.", "The values leave out spin–orbit coupling.", "The remaining notes are on the crystal's structure and ground state.", "In our tests on compounds of Rh, Ir, Pd, Pt or Au with oxygen or a halogen, the gap in r²SCAN was typically 30 to 50% narrower than HSE06's, which may itself be too wide."], "caution": "Some of these results are doubtful; see the notes after them.", "structure": {"cell": {"a": 4.619, "c": 9.177}, "sites": [["Pt", "2a", 0, 0, 0], ["Ga", "2a", 0, 0, 0.3332], ["Ta", "2a", 0, 0, 0.6669], ["O", "4c", 0.1928, 0.1928, 0.169], ["O", "4c", 0.1939, 0.1939, 0.5015], ["O", "4c", 0.1982, 0.1982, 0.829]], "relaxed_in": "r²SCAN", "starting_structure": "a calculated one from the Alexandria database", "slab": {"atoms": 108, "thickness_A": 19.6, "surface_cell": {"a": 6.53, "b": 9.18, "gamma": 90.0}}}, "values": {"surface_energy_J_per_m2": 1.38, "ionisation_energy_eV": 7.36, "electron_affinity_eV": 5.84, "ionisation_energy_hse06_eV": 8.44, "electron_affinity_hse06_eV": 5.66, "work_function_eV": 6.88, "gap_at_face_eV": 0.0, "tensile_surface_stress_averaged_over_directions_N_per_m": 1.5, "outer_atoms_move_out_from_slab_middle_A": {"O": 0.01}}, "ground_state": {"method": "r²SCAN", "program": "dft", "energy_above_hull_meV_per_atom": 27, "magnetic_order": "none"}, "notes_on_the_results": {"notes": ["The face has states of its own at the Fermi level. Moments or a larger reconstruction could open a gap and lower the energy.", "HSE06 was run on a mesh that is coarse for a slab with no gap, so its band edges are less sure."]}, "run_times": {"this_property": ["The learned potential PET-OMat, first guess at the structure, which DFT may not use (18 atoms): 15 s on 4 vCPUs (AMD EPYC).", "The learned potential PET-OMat, screening and relaxations of candidate slabs, 4 runs (at most 128 atoms): from 2.0 min (1 face) to 7.8 min (13 faces) on 16 vCPUs, summing to 15 min.", "r²SCAN relaxation in a fixed cell, 5 runs (cell with vacuum): from 48 s (54 atoms, 8 k-points, 7 steps) to 5.7 min (108 atoms, 24 k-points, 7 steps) on 16 vCPUs (Intel Xeon), summing to 13 min.", "r²SCAN single point, 13 runs: from 10 s (54 atoms, 8 k-points, cell with vacuum) to 7.1 min (90 atoms, 72 k-points, cell with vacuum) on 16 vCPUs, summing to 30 min.", "r²SCAN single point, 3 runs (18 atoms): from 22 s (75 k-points) to 48 s (224 k-points) on 4 vCPUs (Intel Xeon), summing to 95 s.", "r²SCAN single point with band energies, 2 runs (cell with vacuum): 3.9 min (90 atoms, 28 k-points, bands at 22 k-points) and 8.1 min (108 atoms, 54 k-points, bands at 14 k-points) on 16 vCPUs (Intel Xeon).", "r²SCAN single point with band energies (18 atoms, 75 k-points, bands at 1 k-point): 22 s on 4 vCPUs (Intel Xeon).", "HSE06 single point with band energies (18 atoms, 75 k-points, bands at 5 k-points): 59 s on 16 vCPUs (Intel Xeon).", "HSE06 single point, 2 runs (cell with vacuum): 2.4 min (54 atoms, 8 k-points) and 12 min (72 atoms, 12 k-points) on 16 vCPUs (Intel Xeon).", "Together these used 23 vCPU-hours.", "These runs were for 4 cuts of its faces together."]}}